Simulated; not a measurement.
{"formula": "Ba8RhP3Br4", "space_group": "R-3m", "property": "refractive index and optical absorption", "method": {"name": "r²SCAN+rVV10 by independent particles, moved to HSE06's gap, without excitons, local fields, phonons or spin–orbit coupling", "program": "dft", "known_error": "In our tests on 54 crystals with direct gaps over 1.2 eV, it missed the refractive index measured below the gap by 3% on average, while Abbe numbers were about a quarter too high, and absorption near the edge was often only half the measured."}, "notes": ["The onsets share the error of HSE06's gap. In our tests on 13 compounds of Ru, Rh or Os without moments, to which it gave under 2.3 eV, HSE06's gap was always wider than the measured one, by 0.35 eV on average.", "The remaining notes are on the crystal's structure and ground state.", "In our tests on compounds of Rh, Ir, Pd, Pt or Au with oxygen or a halogen, the gap in r²SCAN+rVV10 was typically 30 to 50% narrower than HSE06's, which may itself be too wide."], "caution": "Some of these results are doubtful; see the notes after them.", "structure": {"cell": {"a": 9.244, "c": 23.436}, "sites": [["Ba", "6c", 0, 0, 0.261], ["Ba", "18h", 0.1637, 0.8363, 0.0703], ["Rh", "3a", 0, 0, 0], ["P", "9e", 0.5, 0, 0], ["Br", "3b", 0, 0, 0.5], ["Br", "9d", 0.5, 0, 0.5]], "relaxed_in": "r²SCAN+rVV10", "starting_structure": "a calculated one from the Alexandria database"}, "values": {"refractive_index_at_long_wavelengths": 2.53, "electronic_permittivity": 6.38, "refractive_index_at_589_nm": 3.57, "refractive_index_at_589_nm_by_polarisation": {"across c": 3.65, "along c": 3.39}, "birefringence_at_long_wavelengths": 0.083, "birefringence_at_589_nm": 0.265, "abbe_number": null, "onset_of_direct_absorption_at_1_per_μm_eV": 2.06, "onset_above_band_gap_eV": 0.15, "onset_of_direct_absorption_at_10_per_μm_eV": 2.15, "direct_absorption_at_589_nm_per_μm": 5.2, "efficiency_of_an_ideal_solar_cell_0.5_μm_thick_by_direct_absorption_percent": 19.8}, "ground_state": {"method": "r²SCAN+rVV10", "program": "dft", "energy_above_hull_meV_per_atom": 0, "magnetic_order": "none"}, "notes_on_the_results": {"notes": ["Every transition is moved up by 0.24 eV, which makes the least direct gap 2.03 eV, as in HSE06. The band gap in HSE06 is 1.91 eV, and without phonons nothing is absorbed between the two. The calculated cell is nearly 4 copies of a smaller one, whose bands it folds together, so the least direct gap here may be an indirect gap of that smaller cell.", "The transition across r²SCAN+rVV10's least direct gap, at Γ in this cell's folded zone, is weak: its Kane energy 2|p|²/m is 0.31 eV, as a mean over polarisations (0.47 across c and 0.00 along c). Several states lie at each end, and the Kane energy is summed over those at one end. The first transition at that point whose mean Kane energy is 1 eV or more lies 0.49 eV higher.", "The polarisations' onsets lie close together: their spread, from where one reaches 1 per μm to where all do, is 0.01 eV.", "Up to 9 eV, the mean ε₂, smoothed by 0.1 eV, has peaks of 10 at 2.7 eV and 5.4 at 6.4 eV.", "Light of 589 nm lies above the direct gap, so the index there is the real part of a complex one, which we haven't tested and which can change fast with the wavelength. The mean index rises by 0.3718 from 656 to 486 nm, for an Abbe number of 6.9, which doesn't count, since the crystal absorbs at or near those wavelengths.", "Sunlight (AM1.5G) offers 16.8 mA/cm² above the band gap of 1.91 eV, of which a film 500 nm thick on a mirror, with no reflection at its front, absorbs 13.5 by direct transitions. With only the radiative loss of a perfect absorber with that gap, a film's efficiency would be 19.8%."]}, "run_times": {"this_property": ["HSE06 single point with band energies (16 atoms, 16 k-points, bands at 3 k-points): 29 s on 16 vCPUs (AMD EPYC).", "r²SCAN+rVV10 single point with independent-particle optics (16 atoms, 3×3×3 k-mesh, 213 bands, k·p interpolation between the k-points): 85 s on 4 vCPUs (AMD EPYC).", "r²SCAN+rVV10 single point with independent-particle optics (16 atoms, 3×3×3 k-mesh, 1 k-point for the optics, 78 empty bands): 33 s on 4 vCPUs (AMD EPYC).", "Together these used 16 vCPU-minutes."]}}